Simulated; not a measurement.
{"material": "amorphous P₀.₉Hf₀.₁O₂.₄₅ on 4H-SiC", "family": "amorphous insulators on GaN and silicon carbide", "design": {"channel": "4H-SiC", "host": "P", "guest": "Hf", "share": 0.1, "nitrogen": 0}, "what": "one cell of amorphous P₀.₉Hf₀.₁O₂.₄₅", "formula": "Hf3O76P28", "method": "Quenched from the melt with the learned potential PET-MAD, which also gave the vibrations, and relaxed with its cell in r²SCAN (our DFT code). The gap with vibrations is from one snapshot, so its difference from the gap at rest is noisy. A gap is at Γ. It passes over one filled level for every 20 anions, and up to as many empty ones that are spread over fewer than ten atoms. The optical permittivity is from r²SCAN in VASP.", "check_against_measurements": {"summary": "Barriers for holes were compared with 18 photoemission values from three groups, mostly of simple oxides on GaN. A change of insulator within one group's values was 0.63 eV off, against 1.03 eV for predicting no change, but among the metal oxides alone it was hardly better than predicting no change. Barriers for electrons failed the same check (1.6 eV off, no better than no change), and oxynitrides, the interface's own dipole and the other properties are unchecked.", "properties": {"barrier for holes": {"bar": "missed, with an error in a change of 0.63 eV, where 0.5 was allowed and predicting no change gives 1.03", "least_change_taken_as_resolved": "0.65 eV"}}, "failed": {"barrier for electrons": "an error in a change of 1.63 eV, against a bar of 0.50 and 1.60 for predicting no change"}}, "known_limit": "Against 12 measured cases on GaN and SiC, ten of this method's conduction edges were within about 0.8 eV, as often high as low. MgO's was about 3 eV too low, and that of an oxide of Al and Ti 1.5 eV too high. So a change in the barrier for electrons between insulators was no better than predicting none.", "caveats": ["By our own rule, a cell is partly crystallised if its cations' strongest Bragg peak is over half a perfect crystal's. Glassy ones have 0.15 to 0.4 of it, and some lie between.", "The hybrid's gaps of these glasses can miss those of real films by about 2 eV either way. Silica's is 9.9 eV against a measured 8.9 (Afanas'ev and Stesmans, 2000), and MgO's barriers on GaN are 2.3 eV for holes and 0.1 for electrons, against a measured 1.2 and 2.8 (Supardan and colleagues, 2019)."], "quench_ps": 14.4, "partly_crystallised": false, "density_g_cm3": 2.074, "optical_permittivity_zz": 1.864, "gap_ev": {"r2scan": 5.133, "hse06": 6.259, "dielectric_dependent_pbe0": 10.095, "dielectric_dependent_pbe0_with_vibrations": 9.315}, "cations": {"Hf": {"anions_around": 6.667, "median_bond_angstrom": 2.123}, "P": {"anions_around": 4.0, "median_bond_angstrom": 1.568}}, "largest_force_left_ev_angstrom": 0.241, "structure_from_learned_potential": {"lattice_angstrom": [[12.826, 0.0, 0.0], [0.0, 12.826, 0.0], [0.0, 0.0, 12.826]], "sites_fractional": [["O", 0.8848, 0.4856, 0.9445], ["O", 0.7229, 0.0193, 0.5679], ["O", 0.0551, 0.7433, 0.2407], ["O", 0.6762, 0.2837, 0.784], ["O", 0.838, 0.0188, 0.9945], ["O", 0.8952, 0.7739, 0.4836], ["P", 0.9179, 0.5047, 0.6403], ["P", 0.8979, 0.3736, 0.9512], ["P", 0.3278, 0.7886, 0.1308], ["P", 0.1086, 0.5147, 0.108], ["P", 0.0795, 0.3515, 0.6936], ["P", 0.4068, 0.3585, 0.6453], ["P", 0.7405, 0.0737, 0.9909], ["O", 0.7172, 0.9132, 0.4051], ["O", 0.7592, 0.3447, 0.2519], ["O", 0.606, 0.1797, 0.6256], ["P", 0.8745, 0.7746, 0.6007], ["O", 0.6351, 0.0181, 0.9452], ["O", 0.8502, 0.3184, 0.8502], ["P", 0.9737, 0.5187, 0.2768], ["O", 0.2783, 0.9777, 0.6975], ["O", 0.2394, 0.5323, 0.5422], ["O", 0.2671, 0.0236, 0.3785], ["Hf", 0.8092, 0.6361, 0.4534], ["O", 0.246, 0.7946, 0.6199], ["O", 0.9773, 0.7629, 0.6627], ["O", 0.4406, 0.3145, 0.5291], ["O", 0.9176, 0.214, 0.2623], ["O", 0.3272, 0.7142, 0.0469], ["O", 0.323, 0.6331, 0.6907], ["O", 0.4154, 0.6329, 0.514], ["P", 0.1876, 0.4901, 0.269], ["O", 0.8928, 0.5889, 0.3237], ["P", 0.7079, 0.9214, 0.6404], ["O", 0.6738, 0.0977, 0.0967], ["O", 0.8267, 0.8793, 0.6407], ["O", 0.9581, 0.1488, 0.5668], ["O", 0.0673, 0.041, 0.396], ["P", 0.2487, 0.7228, 0.7218], ["O", 0.0035, 0.7176, 0.857], ["O", 0.5476, 0.9415, 0.1043], ["O", 0.1342, 0.6656, 0.7075], ["O", 0.7165, 0.5221, 0.5067], ["P", 0.1243, 0.8341, 0.2372], ["O", 0.7987, 0.0866, 0.404], ["O", 0.1122, 0.512, 0.9963], ["O", 0.1397, 0.3465, 0.5848], ["O", 0.8658, 0.2948, 0.4202], ["P", 0.0239, 0.6849, 0.7519], ["O", 0.3171, 0.303, 0.686], ["O", 0.9434, 0.3019, 0.0262], ["Hf", 0.9494, 0.1546, 0.4064], ["O", 0.7389, 0.186, 0.936], ["O", 0.7978, 0.6858, 0.615], ["P", 0.776, 0.2223, 0.8233], ["O", 0.2617, 0.7718, 0.8219], ["O", 0.9453, 0.4041, 0.2798], ["O", 0.2766, 0.4595, 0.3294], ["O", 0.2482, 0.7869, 0.2195], ["O", 0.0825, 0.2529, 0.4234], ["O", 0.5113, 0.3359, 0.7101], ["P", 0.0417, 0.1307, 0.6495], ["O", 0.3463, 0.9151, 0.1014], ["O", 0.4422, 0.8005, 0.196], ["O", 0.1715, 0.9458, 0.5307], ["O", 0.1163, 0.9292, 0.1753], ["O", 0.0836, 0.524, 0.3337], ["P", 0.5678, 0.0507, 0.0458], ["P", 0.856, 0.3117, 0.3009], ["P", 0.6913, 0.4863, 0.6182], ["P", 0.4466, 0.9204, 0.1717], ["O", 0.4099, 0.4762, 0.6325], ["O", 0.5276, 0.8624, 0.4119], ["P", 0.7053, 0.0313, 0.4456], ["O", 0.6795, 0.7258, 0.4138], ["O", 0.9669, 0.5754, 0.7246], ["P", 0.3869, 0.2166, 0.4793], ["O", 0.4256, 0.1832, 0.3745], ["P", 0.1646, 0.9739, 0.4114], ["O", 0.2693, 0.2595, 0.466], ["O", 0.0453, 0.0372, 0.7112], ["O", 0.3649, 0.9151, 0.5264], ["P", 0.6146, 0.2805, 0.6748], ["O", 0.9265, 0.5468, 0.5319], ["O", 0.1224, 0.4135, 0.7767], ["P", 0.2722, 0.916, 0.6035], ["O", 0.9698, 0.396, 0.6495], ["O", 0.1472, 0.8653, 0.3611], ["O", 0.9966, 0.5464, 0.159], ["O", 0.3905, 0.1194, 0.5458], ["O", 0.1512, 0.1536, 0.5821], ["O", 0.6445, 0.8406, 0.5694], ["O", 0.674, 0.3627, 0.6042], ["P", 0.6331, 0.8295, 0.445], ["O", 0.4453, 0.993, 0.2613], ["O", 0.1904, 0.5797, 0.1797], ["O", 0.6643, 0.9378, 0.7421], ["P", 0.3406, 0.5737, 0.5767], ["P", 0.1589, 0.2514, 0.5108], ["Hf", 0.4285, 0.0141, 0.4229], ["O", 0.475, 0.1136, 0.0381], ["O", 0.1375, 0.4131, 0.1804], ["O", 0.6159, 0.5387, 0.683], ["O", 0.8208, 0.1451, 0.7549], ["O", 0.8055, 0.4813, 0.6768], ["O", 0.5957, 0.0643, 0.4255], ["O", 0.0466, 0.2367, 0.7202]]}, "structure_after_r2scan": {"lattice_angstrom": [[12.163, 0.178, 1.352], [0.178, 13.402, -0.233], [1.352, -0.233, 13.022]], "sites_fractional": [["O", 0.7033, 0.5003, 0.089], ["O", 0.6893, 0.9992, 0.6218], ["O", 0.0427, 0.7151, 0.3619], ["O", 0.6654, 0.3491, 0.7618], ["O", 0.7376, 0.0536, 0.8408], ["O", 0.9419, 0.7982, 0.5363], ["P", 0.9371, 0.5181, 0.645], ["P", 0.7457, 0.4071, 0.0348], ["P", 0.282, 0.8173, 0.1474], ["P", 0.9847, 0.4705, 0.043], ["P", 0.111, 0.3783, 0.6688], ["P", 0.4388, 0.3541, 0.5881], ["P", 0.6545, 0.1121, 0.9144], ["O", 0.7741, 0.914, 0.4499], ["O", 0.804, 0.3329, 0.3231], ["O", 0.6798, 0.2084, 0.6208], ["P", 0.8734, 0.7781, 0.6431], ["O", 0.522, 0.0858, 0.9318], ["O", 0.7151, 0.4013, 0.92], ["P", 0.9932, 0.4723, 0.2549], ["O", 0.2889, 0.9336, 0.7397], ["O", 0.2897, 0.5085, 0.4697], ["O", 0.3031, 0.9837, 0.4082], ["Hf", 0.8981, 0.6577, 0.4578], ["O", 0.2913, 0.7746, 0.6202], ["O", 0.9458, 0.7682, 0.7278], ["O", 0.5012, 0.2804, 0.4877], ["O", 0.9575, 0.1888, 0.3119], ["O", 0.2446, 0.8001, 0.0518], ["O", 0.3218, 0.5944, 0.6355], ["O", 0.4593, 0.6272, 0.4656], ["P", 0.1572, 0.5097, 0.072], ["O", 0.9392, 0.5547, 0.3266], ["P", 0.6658, 0.8953, 0.6761], ["O", 0.6415, 0.0984, 0.0401], ["O", 0.789, 0.8658, 0.6921], ["O", 0.9866, 0.1758, 0.6081], ["O", 0.0918, 0.0191, 0.464], ["P", 0.261, 0.6859, 0.6979], ["O", 0.0121, 0.6916, 0.8797], ["O", 0.5025, 0.9574, 0.0733], ["O", 0.1288, 0.6752, 0.6861], ["O", 0.7809, 0.5457, 0.4931], ["P", 0.1059, 0.8084, 0.3297], ["O", 0.8292, 0.0819, 0.4835], ["O", 0.909, 0.4516, 0.9724], ["O", 0.1611, 0.3459, 0.548], ["O", 0.9148, 0.2898, 0.4675], ["P", 0.0168, 0.6808, 0.7692], ["O", 0.33, 0.3165, 0.635], ["O", 0.7724, 0.3078, 0.0656], ["Hf", 0.9838, 0.1435, 0.4541], ["O", 0.6495, 0.2288, 0.9023], ["O", 0.8116, 0.6858, 0.6259], ["P", 0.7343, 0.3076, 0.8416], ["O", 0.2703, 0.7004, 0.8052], ["O", 0.0099, 0.3713, 0.2996], ["O", 0.2716, 0.5343, 0.0358], ["O", 0.2207, 0.7657, 0.2479], ["O", 0.1368, 0.2152, 0.4154], ["O", 0.52, 0.3404, 0.6663], ["P", 0.073, 0.1671, 0.676], ["O", 0.3038, 0.9345, 0.1849], ["O", 0.4178, 0.7974, 0.1464], ["O", 0.1974, 0.93, 0.5816], ["O", 0.054, 0.8914, 0.2864], ["O", 0.1164, 0.5007, 0.1965], ["P", 0.51, 0.0763, 0.0556], ["P", 0.9039, 0.2927, 0.3524], ["P", 0.7165, 0.5089, 0.5954], ["P", 0.4337, 0.9112, 0.1752], ["O", 0.4564, 0.459, 0.5486], ["O", 0.5946, 0.8545, 0.4083], ["P", 0.7281, 0.0207, 0.5011], ["O", 0.7623, 0.7348, 0.419], ["O", 0.9542, 0.5823, 0.7415], ["P", 0.4388, 0.1884, 0.453], ["O", 0.4919, 0.1341, 0.3521], ["P", 0.1905, 0.95, 0.466], ["O", 0.3257, 0.2441, 0.4371], ["O", 0.0729, 0.0903, 0.7501], ["O", 0.4076, 0.9109, 0.551], ["P", 0.6485, 0.312, 0.6496], ["O", 0.9855, 0.5646, 0.5432], ["O", 0.1593, 0.4562, 0.7218], ["P", 0.3013, 0.8928, 0.6345], ["O", 0.989, 0.4128, 0.6529], ["O", 0.1656, 0.8425, 0.4235], ["O", 0.9271, 0.4582, 0.162], ["O", 0.4135, 0.1094, 0.5331], ["O", 0.1917, 0.1659, 0.5844], ["O", 0.6459, 0.8221, 0.5825], ["O", 0.7075, 0.3899, 0.5716], ["P", 0.6888, 0.825, 0.4581], ["O", 0.4854, 0.9335, 0.2651], ["O", 0.0503, 0.5726, 0.0454], ["O", 0.5795, 0.8963, 0.7695], ["P", 0.3781, 0.5553, 0.5127], ["P", 0.2024, 0.2414, 0.4954], ["Hf", 0.4759, 0.9848, 0.4255], ["O", 0.4262, 0.1327, 0.1311], ["O", 0.1021, 0.4093, 0.029], ["O", 0.6148, 0.5544, 0.6579], ["O", 0.8475, 0.271, 0.8002], ["O", 0.8122, 0.4965, 0.6678], ["O", 0.6281, 0.0478, 0.4587], ["O", 0.0861, 0.2781, 0.7251]]}, "run_times": ["r²SCAN and HSE06 on the channel's crystal in our DFT code (8 atoms): 8 s on 16 vCPUs (Intel Xeon).", "melt, quench and vibrations of the glass with PET-MAD, 6 runs (107 atoms): 2,508 to 2,619 s each on 4 vCPUs (AMD EPYC).", "r²SCAN relaxation of the glass in our DFT code, 6 runs (107 atoms): 429 to 899 s each on 16 vCPUs (AMD EPYC, Intel Xeon).", "levels of the glass in our DFT code, once with HSE06 and twice with dielectric-dependent PBE0, 6 runs (107 atoms): 278 to 500 s each on 16 vCPUs (AMD EPYC, Intel Xeon).", "melt and quench of the insulator on the channel with PET-MAD, 10 runs (280 atoms): 971 to 2,320 s each on 16 vCPUs (AMD EPYC).", "r²SCAN relaxation of the stack in our DFT code, 10 runs (376 atoms): 467 to 930 s each on 16 vCPUs (Intel Xeon)."]}